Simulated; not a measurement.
{"formula": "Rb3LuP2", "space_group": "Ibam", "property": "electric field gradients and quadrupole couplings", "method": {"name": "r²SCAN+rVV10", "program": "dft", "known_error": "In our tests on 74 crystals, 83 quadrupole couplings of various elements lay typically 10% from the measured ones, and within 25% four times in five, though small ones can be far off."}, "notes": ["The gradients are for atoms at rest. Vzz is the tensor's principal value of largest size. A coupling is the size of eQVzz/h, for the isotope's tabulated quadrupole moment Q (Stone, IAEA, INDC(NDS)-0833, 2021). A site's number counts its element's sites in the structure's order.", "Spin–orbit coupling is left out, which can move the gradients at and beside Lu. In our tests it moved some heavy elements' by next to nothing, and Bi's in Bi₂Se₃ by over half.", "The remaining notes are on the crystal's structure and ground state.", "The gap in r²SCAN+rVV10 is typically 20 to 30% too narrow, by our tests."], "caution": "Some of these results are doubtful; see the notes after them.", "structure": {"cell": {"a": 8.03, "b": 15.171, "c": 6.994}, "sites": [["Rb", "4a", 0, 0, 0.25], ["Rb", "8j", 0.2193, 0.3118, 0], ["Lu", "4b", 0.5, 0, 0.25], ["P", "8j", 0.1828, 0.594, 0]], "relaxed_in": "r²SCAN+rVV10", "starting_structure": "a guess, made by putting other elements into another crystal's structure, and relaxing or resizing it with learned potentials"}, "values": {"sites": {"Rb1": {"Vzz_1e21_V_per_m2": -10.2, "asymmetry": 0.1, "Vzz_axis": "along a", "isotope": "87Rb", "quadrupole_coupling_size_MHz": 32.8, "highest_NQR_line_MHz": 16.4}, "Rb2": {"Vzz_1e21_V_per_m2": -5.88, "asymmetry": 0.83, "Vzz_axis": "at 19° to its shortest bond (to P)", "isotope": "87Rb", "quadrupole_coupling_size_MHz": 19.0, "highest_NQR_line_MHz": 10.5}, "Lu": {"Vzz_1e21_V_per_m2": -15.5, "asymmetry": 0.22, "isotope": "175Lu", "quadrupole_coupling_size_MHz": 1306, "highest_NQR_line_MHz": 279}, "P": {"Vzz_1e21_V_per_m2": 2.15, "asymmetry": 0.07}}}, "ground_state": {"method": "r²SCAN+rVV10", "program": "dft", "energy_above_hull_meV_per_atom": 9, "magnetic_order": "none"}, "notes_on_the_results": {"notes": ["Where the asymmetry is near 1, Vzz's sign and axis say little."]}, "run_times": {"this_property": ["r²SCAN+rVV10 single point with electric field gradients (12 atoms, 96 k-points): 17 s on 4 vCPUs (AMD EPYC)."]}}